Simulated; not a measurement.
{"formula": "PdHg", "space_group": "P2_13", "property": "Bader charges", "method": {"name": "r²SCAN, with Bader's analysis of the density", "program": "our DFT code", "known_error": "In our tests on over 100 crystals, our DFT code's and VASP's mean charges of an element differed by 0.01 e in the median, and by about 0.3 e at most, in perchlorates, where our DFT code's match a calculation with all the electrons."}, "notes": ["A Bader charge is not an oxidation state: in a salt it's usually smaller, and in an alloy it also counts how the atoms share the space.", "Our own script averages the atoms' charges, and gives any maximum of the density on a bond between two like atoms of a non-metal or metalloid to those atoms.", "Electrons between the atoms, as in an electride, count as an atom's unless the density has a maximum there.", "The values leave out spin–orbit coupling.", "The remaining notes are on the crystal's structure and ground state.", "A real form can lie above another if it is made at high pressure or temperature. DFT can also misrank two forms, as r²SCAN puts rutile above anatase, and hcp Co above bcc."], "caution": "The crystal's structure or ground state is in some doubt; see the notes after the results.", "structure": {"cell": {"a": 5.252}, "sites": [["Pd", "4a", 0.3474, 0.3474, 0.3474], ["Hg", "4a", 0.6566, 0.6566, 0.6566]], "relaxed_in": "r²SCAN", "starting_structure": "a calculated one from the Materials Project"}, "values": {"mean_charges_e": {"Pd": -0.09, "Hg": 0.09}, "mean_basin_volumes_Å3": {"Pd": 17.2, "Hg": 19.0}}, "ground_state": {"method": "r²SCAN", "program": "our DFT code", "energy_above_hull_meV_per_atom": 74, "magnetic_order": "none"}, "notes_on_the_results": {"notes": ["The remaining notes are on the crystal's structure and ground state.", "The crystal lies 74 meV per atom above another structure of this formula, a measured one (COD 9004221) in space group P4/mmm."]}, "run_times": {"this_property": ["Our DFT code, r²SCAN single point with Bader charges (8 atoms, 686 k-points): 26 s on 4 vCPUs (AMD EPYC)."]}}